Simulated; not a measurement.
{"title": "On β-PbF₂(111), one Pb atom takes 2 PMe₃", "sort": "ligand addition", "process": "A model of a step in thermal atomic layer etching. Materials and reagents are varied systematically, so this pair needn't be a known or workable etch.", "surface": "β-PbF₂(111). The reacting atom is one of the top Pb atoms, chosen for its low coordination. It starts with 7 F as neighbours, of which no F is terminal.", "notation": "Each energy is that of its equation's right side less the left, so it's negative where energy is released. What isn't in square brackets is a gas. PMe₃ is trimethylphosphine.", "series": [{"series": "On fluorides and fluorinated surfaces, a metal atom takes 2 PMe₃", "what_changes": "the surface", "here": "β-PbF₂(111)"}, {"series": "On the (111) face of a fluorite difluoride, a metal atom takes 2 PMe₃", "what_changes": "the compound", "here": "PbF₂"}, {"series": "On β-PbF₂(111), one Pb atom takes 2 of a neutral base", "what_changes": "the ligand", "here": "PMe₃"}, {"series": "On β-PbF₂(111), one Pb atom takes one PMe₃ after another", "what_changes": "their number", "here": 2}], "method": {"slab": "The slab was cut from the crystal, at r²SCAN+rVV10's lattice, as a stoichiometric and nonpolar one whose ending the learned potential PET-MAD chose. Both its sides were relaxed in r²SCAN+rVV10 before its lowest atoms were held. For this record DFT relaxed all but the 18 held atoms of the slab's 81 (Pb₂₇F₅₄), in a periodic cell of 12.50 by 12.50 Å at 60° (1.35 nm²) that is 27.5 Å high.", "dft": "Plane-wave PAW DFT in our DFT code, with a cutoff of 570 eV (around which the plane waves fade out), the Γ point alone, Gaussian smearing of 0.02 eV and a dipole correction. Each gas is one molecule in a box, at the same cutoff. Structures were converged on r²SCAN+rVV10's own forces, to 0.03 eV/Å unless a doubt says otherwise, by our optimiser, in which a learned potential only chooses the next point. Each energy is then a single point with a search for lower electronic states, magnetic ones included. The values in HSE06-D3(BJ), rev-vdW-DF2, RPBE and ωB97M-V are such single points on r²SCAN+rVV10's structures, and not those methods' own minima or saddles. RPBE has no dispersion term, so can put a state that dispersion binds, as it does a large adsorbed molecule, far too high.", "search": "Each changed surface was searched with the potential PET-MAD-S 1.6, learned from r²SCAN without spin, with D3(BJ) added, in 144 to 528 relaxations from random starts, short hot dynamics, ligands placed anew and hops of anions. Only forms in which every ligand is whole and bonded to the reacting atom, and no other metal atom has moved by over 1.6 Å, were counted. Those counts include a deeper search, from new starts and with more moves of anions, for the surface with 2 PMe₃ on its Pb atom and the surface without its Pb atom and 2 F. The vacancy was also searched without the limit on moves, which gained 0.1 eV at most. Molecules' shapes and spins were searched with the learned potential OrbMol-v2. DFT relaxed the lowest one or few of each, and its own lowest is given. A lower form may exist.", "crystal": "The bulk crystal is PbF₂ in the space group Fm-3m, relaxed in r²SCAN+rVV10, with a 6×6×6 mesh of k-points."}, "known_errors": ["This sort of step hasn't been checked against measurements on surfaces.", "A search with twice the effort and another seed led DFT to a form of one of the changed surfaces over 0.1 eV lower in 11 of 46 repeated cases (by up to 1.33 eV). Those repeats were made without any deeper search. On halides, slabs with 1.5 to 2.1 times the atoms changed 12 cases' energies by 0.076 eV on average (2.1% of their mean size), and by at most 0.22. VASP, on the same structures and where it found the same total moments, changed 26 cases' energies by 0.035 eV on average (1.3% of their mean size), and by at most 0.18. A finer k-mesh changed 24 cases' energies by 0.007 eV on average (0.2% of their mean size), and by at most 0.08.", "With two or more ligands on the atom, one search alone can miss a far lower form. ", "Molecules and crystals passed our check of the changes between like cases, against measured or tabulated enthalpies, which include the vibrations that these energies lack. r²SCAN+rVV10's mean errors, with their shares of the enthalpies' mean size, were 0.17 eV (5%) for 19 sublimations of halides, 0.10 eV (9%) for 13 gaseous dimers and adducts, 0.31 eV (33%) for 9 gas reactions that each exchange two to four F for Cl (half of it from InF₃ alone) and 0.33 eV (35%) for 4 reactions that form gaseous acetylacetonates. In the first two groups its values mostly lie above the enthalpies. On r²SCAN+rVV10's structures the four shares were 4, 8, 50 and 52% in HSE06-D3(BJ); 11, 10, 39 and 46% in rev-vdW-DF2; 43, 42, 41 and 53% in RPBE; 4, 5, 35 and 24% in ωB97M-V.", "Energies are electronic ones, extrapolated to no smearing, with no zero-point, thermal or entropy terms and no spin–orbit coupling. They hold for this slab and coverage, and the slab's size wasn't varied for this case.", "These are differences between minima. No barrier was calculated, nor any decomposition of the ligands, and each gas is the one written molecule, though some would condense or form larger ones."], "doubts": ["Some of these results are doubtful; see the notes after them."], "values": [{"quantity": "energy to take up the last ligand", "definition": "[the surface with 1 PMe₃ on its Pb atom] + PMe₃ → [the surface with 2 PMe₃ on its Pb atom]", "eV": {"r²SCAN+rVV10": 0.74, "HSE06-D3(BJ)": 0.59, "rev-vdW-DF2": 0.9, "RPBE": 1.24, "ωB97M-V": 0.86}, "agreement": "The 4 methods with dispersion agree on the sign, and span 0.31 eV, or 42% of r²SCAN+rVV10's value. RPBE, without dispersion, has the same sign as r²SCAN+rVV10."}, {"quantity": "energy for the atom to leave with its ligands", "definition": "[the surface with 2 PMe₃ on its Pb atom] → [the surface without its Pb atom and 2 F] + PbF₂(PMe₃)₂", "eV": {"r²SCAN+rVV10": 1.14, "HSE06-D3(BJ)": 1.88, "rev-vdW-DF2": 1.65, "RPBE": 1.08, "ωB97M-V": 1.2}, "agreement": "The 4 methods with dispersion agree on the sign, and span 0.74 eV, or 65% of r²SCAN+rVV10's value. RPBE, without dispersion, has the same sign as r²SCAN+rVV10."}, {"quantity": "energy for the atom to leave as its plain halide", "definition": "[the starting surface] → [the surface without its Pb atom and 2 F] + PbF₂", "eV": {"r²SCAN+rVV10": 2.88, "HSE06-D3(BJ)": 3.24, "rev-vdW-DF2": 3.33, "RPBE": 2.96, "ωB97M-V": 2.92}, "agreement": "The 4 methods with dispersion agree on the sign, and span 0.45 eV, or 16% of r²SCAN+rVV10's value. RPBE, without dispersion, has the same sign as r²SCAN+rVV10."}, {"quantity": "energy of the whole removal from this site", "definition": "[the starting surface] + 2 PMe₃ → [the surface without its Pb atom and 2 F] + PbF₂(PMe₃)₂", "eV": {"r²SCAN+rVV10": 1.19, "HSE06-D3(BJ)": 1.63, "rev-vdW-DF2": 1.91, "RPBE": 2.16, "ωB97M-V": 1.44}, "agreement": "The 4 methods with dispersion agree on the sign, and span 0.72 eV, or 61% of r²SCAN+rVV10's value. RPBE, without dispersion, has the same sign as r²SCAN+rVV10."}, {"quantity": "energy of the whole removal from the bulk crystal", "definition": "[one Pb atom's share of the bulk crystal] + 2 PMe₃ → PbF₂(PMe₃)₂", "eV": {"r²SCAN+rVV10": 0.92, "HSE06-D3(BJ)": 0.89, "rev-vdW-DF2": 0.88, "RPBE": 0.63, "ωB97M-V": 1.07}, "agreement": "The 4 methods with dispersion agree on the sign, and span 0.19 eV, or 21% of r²SCAN+rVV10's value. RPBE, without dispersion, has the same sign as r²SCAN+rVV10."}], "notes": ["In the search for the surface with 2 PMe₃ on its Pb atom, the learned potential met a form 1.39 eV below its own lowest, in which a ligand was no longer bonded to the reacting atom, and which DFT didn't calculate. That form was passed over, so the state may be metastable.", "With 2 PMe₃, the Pb atom has moved 4.3 Å from its site, and is already partly removed.", "In r²SCAN+rVV10 the last PMe₃'s uptake costs energy. Only forms that hold it on this Pb atom were counted, so that state may be a forced one, whose energy includes the cost of opening the site, or a lower form was missed. The bonds that tie the atom to the surface fall from 3 to 1."], "states": {"about": "All of these are r²SCAN+rVV10's, unless a key names another method. An atom's number is its place in the cell, and a bonded neighbour is any atom within about 1.3 times the sum of the covalent radii. A slab's gap and edges are those of the whole thin slab at its k-points, surface states and underside included, so they aren't the material's own. Where a molecule has no bound empty level, its LUMO is a state of its box. The dipole is the whole cell's, and is positive where its positive end is on top. Numbers differ from state to state. Positions are those of the reacting atom, its ligands and their bonded neighbours, or of the atoms around a vacancy, with the vacuum along +z.", "each": [{"state": "the starting surface", "formula": "Pb₂₇F₅₄", "bonded_neighbours_Å": {"Pb26": "F46 2.46, F64 2.48, F66 2.49, F72 2.50, F51 2.57, F37 2.57, F59 2.57"}, "bonds_that_tie_it_to_the_surface_Å": {"Pb26": [2.46, 2.48, 2.49, 2.5, 2.57, 2.57, 2.57]}, "bader_charges_e": {"Pb26": 1.61}, "gap_eV": {"r²SCAN+rVV10": 4.77, "HSE06-D3(BJ)": 5.63}, "band_edges_from_the_vacuum_eV": {"r²SCAN+rVV10": {"highest_filled": -6.68, "lowest_empty": -1.91}, "HSE06-D3(BJ)": {"highest_filled": -7.22, "lowest_empty": -1.59}}, "dipole_e_Å": 0.02, "positions_Å": "Pb26 4.16 7.22 13.39; F37 2.08 8.42 12.50; F46 4.16 7.21 10.93; F51 6.25 8.42 12.49; F59 4.17 4.81 12.49; F64 4.16 9.62 14.04; F66 2.08 6.01 14.03; F72 6.25 6.01 14.04"}, {"state": "the surface with 1 PMe₃ on its Pb atom", "formula": "Pb₂₇PC₃H₉F₅₄", "bonded_neighbours_Å": {"Pb26": "F64 2.49, F66 2.49, F72 2.51, P82 2.89"}, "bonds_that_tie_it_to_the_surface_Å": {"Pb26": [2.49, 2.49, 2.51]}, "ligands'_bonds_to_metal_atoms_Å": ["PMe₃: P82–Pb26 2.89"], "rise_from_its_starting_place_Å": 0.04, "bader_charges_e": {"Pb26": 1.48, "P82": 1.74, "sum over the ligands": 0.19}, "gap_eV": {"r²SCAN+rVV10": 4.08, "HSE06-D3(BJ)": 4.76}, "dipole_e_Å": 0.51}, {"state": "the surface with 2 PMe₃ on its Pb atom", "formula": "Pb₂₇P₂C₆H₁₈F₅₄", "other_starts_relaxed_by_dft_lie_higher_by_eV": [0.0, 0.04, 0.04], "bonded_neighbours_Å": {"Pb26": "F66 2.13, F72 2.27, P95 2.89, P82 2.97"}, "bonds_that_tie_it_to_the_surface_Å": {"Pb26": [2.27]}, "ligands'_bonds_to_metal_atoms_Å": ["PMe₃: P82–Pb26 2.97", "PMe₃: P95–Pb26 2.89"], "rise_from_its_starting_place_Å": 3.18, "bader_charges_e": {"Pb26": 1.24, "P82": 1.7, "P95": 1.75, "sum over the ligands": 0.38}, "gap_eV": {"r²SCAN+rVV10": 3.54, "HSE06-D3(BJ)": 4.24}, "band_edges_from_the_vacuum_eV": {"r²SCAN+rVV10": {"highest_filled": -5.39, "lowest_empty": -1.85}, "HSE06-D3(BJ)": {"highest_filled": -5.81, "lowest_empty": -1.57}}, "dipole_e_Å": 0.2, "positions_Å": "Pb26 6.62 8.80 16.56; F66 6.33 7.74 18.39; F72 7.10 6.96 15.32; P82 9.22 7.78 17.57; C83 8.96 5.99 17.75; C84 10.91 7.86 16.88; C85 9.43 8.33 19.30; H86 8.93 5.54 16.75; H87 9.75 5.52 18.34; H88 7.99 5.83 18.23; H89 11.21 8.89 16.68; H90 10.90 7.31 15.93; H91 11.63 7.39 17.55; H92 10.20 7.73 19.81; H93 9.73 9.38 19.32; H94 8.48 8.22 19.81; P95 4.22 7.29 16.01; C96 4.44 5.67 16.81; C97 2.54 7.79 16.55; C98 3.97 6.86 14.26; H99 4.51 5.80 17.89; H100 3.63 4.97 16.57; H101 5.39 5.25 16.46; H102 2.24 8.68 16.01; H103 2.55 8.01 17.62; H104 1.82 6.99 16.35; H105 3.16 6.13 14.15; H106 3.72 7.75 13.69; H107 4.88 6.44 13.85"}, {"state": "PMe₃", "formula": "PC₃H₉", "bader_charges_e": {"P1": 1.6}}, {"state": "the surface without its Pb atom and 2 F", "formula": "Pb₂₆F₅₂", "other_starts_relaxed_by_dft_lie_higher_by_eV": [0.0, 0.25, 0.3, 0.65], "bonded_neighbours_Å": {"F50": "Pb20 2.33, Pb26 2.54, Pb12 2.54", "F45": "Pb12 2.37, Pb16 2.39, Pb5 2.52", "F58": "Pb25 2.28, Pb16 2.54, Pb19 2.54", "F63": "Pb26 2.42, Pb24 2.44", "Pb12": "F45 2.37, F35 2.44, F46 2.49, F50 2.54, F53 2.55, F48 2.58", "Pb26": "F53 2.32, F63 2.42, F42 2.43, F28 2.47, F50 2.54", "Pb16": "F45 2.39, F47 2.47, F58 2.54, F33 2.54, F48 2.55, F57 2.61", "Pb19": "F60 2.29, F57 2.37, F69 2.42, F62 2.50, F67 2.51, F58 2.54"}, "gap_eV": {"r²SCAN+rVV10": 4.49, "HSE06-D3(BJ)": 5.12}, "dipole_e_Å": 0.52, "positions_Å": "Pb12 6.17 8.35 10.04; Pb16 4.12 4.87 10.03; Pb19 6.11 3.58 13.36; Pb26 6.07 10.81 13.14; F45 4.17 7.19 10.60; F50 6.45 8.37 12.56; F58 3.92 4.55 12.54; F63 3.94 10.31 12.09"}, {"state": "PbF₂(PMe₃)₂", "formula": "PbP₂C₆H₁₈F₂", "bonded_neighbours_Å": {"Pb1": "F3 2.13, F2 2.13, P4 2.96, P17 2.96"}, "bader_charges_e": {"Pb1": 1.21, "F2": -0.77, "F3": -0.77, "P4": 1.7, "P17": 1.7}, "homo_lumo_gap_eV": {"r²SCAN+rVV10": 4.63, "HSE06-D3(BJ)": 5.04}, "positions_Å": "Pb1 9.67 9.25 9.62; F2 10.87 10.87 10.32; F3 10.26 9.32 7.57; P4 12.54 8.53 9.64; C5 13.39 6.99 9.12; C6 13.39 8.95 11.20; C7 13.21 9.76 8.48; H8 13.16 6.18 9.81; H9 14.48 7.13 9.08; H10 13.04 6.70 8.13; H11 14.47 9.02 11.06; H12 13.17 8.21 11.96; H13 13.00 9.92 11.53; H14 12.86 10.74 8.80; H15 14.30 9.73 8.45; H16 12.80 9.56 7.49; P17 8.55 11.64 8.27; C18 10.08 12.49 7.78; C19 7.77 11.27 6.66; C20 7.53 13.01 8.92; H21 10.71 11.77 7.24; H22 10.62 12.80 8.67; H23 9.87 13.35 7.14; H24 7.70 12.17 6.04; H25 8.38 10.52 6.16; H26 6.77 10.86 6.82; H27 6.53 12.65 9.16; H28 7.45 13.83 8.20; H29 7.98 13.39 9.84"}, {"state": "PbF₂", "formula": "PbF₂", "bonded_neighbours_Å": {"Pb1": "F2 2.04, F3 2.04"}, "bader_charges_e": {"Pb1": 1.42, "F3": -0.71}}]}, "notes_on_the_results": {"doubts": ["In the surface with 2 PMe₃ on its Pb atom the ligands come within 3.0 Å of their periodic images, so its energy is that of a crowded layer.", "Against the bulk crystal the vacancy costs 0.27 eV in r²SCAN+rVV10 but 0.74 in HSE06-D3(BJ), so its form may be peculiar to the former."]}, "run_times": ["r²SCAN+rVV10 relaxation in our DFT code, with the learned potential PET-MAD choosing the steps, 15 runs (78 to 107 atoms): 27 to 130 s each on 16 vCPUs (AMD EPYC, Intel Xeon).", "r²SCAN+rVV10 single point in our DFT code, with a search for lower electronic states, 15 runs (78 to 107 atoms): 44 to 116 s each on 16 vCPUs (AMD EPYC, Intel Xeon, Intel Xeon 6975P-C).", "search for low forms with the learned potential PET-MAD and D3(BJ), 7 runs (78 to 107 atoms): 880 to 4,477 s each on 16 vCPUs (AMD EPYC, Intel Xeon).", "search for low forms with the learned potential PET-MAD and D3(BJ) (81 atoms): 1,565 s on 32 vCPUs (AMD EPYC).", "rev-vdW-DF2 single point in our DFT code, with a search for lower electronic states, 5 runs (78 to 107 atoms): 28 to 57 s each on 16 vCPUs (AMD EPYC, Intel Xeon).", "RPBE single point in our DFT code, with a search for lower electronic states, 5 runs (78 to 107 atoms): 20 to 96 s each on 16 vCPUs (AMD EPYC, Intel Xeon).", "HSE06-D3(BJ) single point in our DFT code, with a search for lower electronic states (81 atoms): 15 s on one H200.", "ωB97M-V single point in our DFT code, with a search for lower electronic states (81 atoms): 24 s on one H200.", "HSE06-D3(BJ) single point in our DFT code, with a search for lower electronic states, 2 runs (94 to 107 atoms): 16 to 21 s each on one H100.", "ωB97M-V single point in our DFT code, with a search for lower electronic states, 2 runs (94 to 107 atoms): 30 to 34 s each on one H100.", "search for a molecule's low forms with the learned potential OrbMol-v2, 3 runs (3 to 29 atoms): 13 to 134 s each on 8 vCPUs (AMD EPYC).", "r²SCAN+rVV10 relaxation of a molecule in our DFT code, with the learned potential OrbMol-v2 choosing the steps, 3 runs (3 to 29 atoms): 17 to 107 s each on 16 vCPUs (AMD EPYC, Intel Xeon).", "r²SCAN+rVV10 single point of a molecule in our DFT code, with a search for lower electronic states, 2 runs (3 to 13 atoms): 38 to 44 s each on 8 vCPUs (AMD EPYC).", "rev-vdW-DF2 single point of a molecule in our DFT code, with a search for lower electronic states, 2 runs (3 to 13 atoms): 22 to 24 s each on 8 vCPUs (AMD EPYC).", "RPBE single point of a molecule in our DFT code, with a search for lower electronic states, 2 runs (3 to 13 atoms): 12 to 13 s each on 8 vCPUs (AMD EPYC).", "HSE06-D3(BJ) single point of a molecule in our DFT code, with a search for lower electronic states, 2 runs (3 to 13 atoms): 27 to 32 s each on 8 vCPUs (AMD EPYC).", "ωB97M-V single point of a molecule in our DFT code, with a search for lower electronic states, 2 runs (3 to 13 atoms): 59 to 83 s each on 8 vCPUs (AMD EPYC).", "HSE06-D3(BJ) single point in our DFT code, with a search for lower electronic states, 2 runs (78 atoms): 215 to 240 s each on 16 vCPUs (AMD EPYC, Intel Xeon).", "ωB97M-V single point in our DFT code, with a search for lower electronic states, 2 runs (78 atoms): 527 to 696 s each on 16 vCPUs (AMD EPYC).", "r²SCAN+rVV10 single point of a molecule in our DFT code, with a search for lower electronic states (29 atoms): 105 s on 16 vCPUs (Intel Xeon).", "rev-vdW-DF2 single point of a molecule in our DFT code, with a search for lower electronic states (29 atoms): 62 s on 16 vCPUs (Intel Xeon).", "RPBE single point of a molecule in our DFT code, with a search for lower electronic states (29 atoms): 29 s on 16 vCPUs (Intel Xeon 6975P-C).", "HSE06-D3(BJ) single point of a molecule in our DFT code, with a search for lower electronic states (29 atoms): 14 s on one H100.", "ωB97M-V single point of a molecule in our DFT code, with a search for lower electronic states (29 atoms): 25 s on one H100.", "r²SCAN+rVV10 single point of the bulk crystal in our DFT code, with a search for lower electronic states (3 atoms): 4 s on 16 vCPUs (AMD EPYC).", "rev-vdW-DF2 single point of the bulk crystal in our DFT code, with a search for lower electronic states (3 atoms): 3 s on 16 vCPUs (AMD EPYC).", "RPBE single point of the bulk crystal in our DFT code, with a search for lower electronic states (3 atoms): 3 s on 16 vCPUs (AMD EPYC).", "HSE06-D3(BJ) single point of the bulk crystal in our DFT code, with a search for lower electronic states (3 atoms): 36 s on 16 vCPUs (AMD EPYC).", "ωB97M-V single point of the bulk crystal in our DFT code, with a search for lower electronic states (3 atoms): 15 s on one H200."]}